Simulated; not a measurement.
{"formula": "LaI2Cl", "space_group": "Cmcm", "property": "electric field gradients and quadrupole couplings", "method": {"name": "r²SCAN+rVV10", "program": "dft", "known_error": "In our tests on 74 crystals, 83 quadrupole couplings of various elements lay typically 10% from the measured ones, and within 25% four times in five, though small ones can be far off."}, "notes": ["The gradients are for atoms at rest. Vzz is the tensor's principal value of largest size. A coupling is the size of eQVzz/h, for the isotope's tabulated quadrupole moment Q (Stone, IAEA, INDC(NDS)-0833, 2021).", "Spin–orbit coupling is left out, which can move the gradients at and beside I. In our tests it moved some heavy elements' by next to nothing, and Bi's in Bi₂Se₃ by over half.", "The remaining notes are on the crystal's structure and ground state.", "The gap of a halide in r²SCAN+rVV10 is typically 25 to 35% too narrow, by our tests.", "With spin–orbit coupling a gap in r²SCAN+rVV10 is usually too narrow, so it needn't be nearer the real one than the gap without."], "caution": "Some of these results are doubtful; see the notes after them.", "structure": {"cell": {"a": 4.283, "b": 13.728, "c": 9.89}, "sites": [["La", "4c", 0, 0.2386, 0.25], ["I", "8f", 0, 0.1365, 0.5622], ["Cl", "4c", 0, 0.6066, 0.25]], "relaxed_in": "r²SCAN+rVV10", "starting_structure": "a calculated one from the Alexandria database"}, "values": {"sites": {"La": {"Vzz_1e21_V_per_m2": -7.32, "asymmetry": 0.22, "isotope": "139La", "quadrupole_coupling_size_MHz": 36.5, "highest_NQR_line_MHz": 7.78}, "I": {"Vzz_1e21_V_per_m2": 7.6, "asymmetry": 0.94, "isotope": "127I", "quadrupole_coupling_size_MHz": 126, "highest_NQR_line_MHz": 33.8}, "Cl": {"Vzz_1e21_V_per_m2": -5.43, "asymmetry": 0.25, "Vzz_axis": "along c", "isotope": "35Cl", "quadrupole_coupling_size_MHz": 10.7, "highest_NQR_line_MHz": 5.42}}}, "ground_state": {"method": "r²SCAN+rVV10", "program": "dft", "energy_above_hull_meV_per_atom": 29, "magnetic_order": "none"}, "notes_on_the_results": {"notes": ["By Löwdin's projections, Cl's p orbital along the axis of Vzz holds 1.88 electrons, and the two across it 1.77 each on average. These counts move charge from anions to cations, so they compare only between sites with like neighbours, and to about 0.03 electron. In our tests an imbalance of under 0.2 electron followed the gradient poorly.", "Where the asymmetry is near 1, Vzz's sign and axis say little."]}, "run_times": {"this_property": ["r²SCAN+rVV10 single point with electric field gradients (8 atoms, 144 k-points): 27 s on 4 vCPUs (Intel Xeon).", "r²SCAN+rVV10 single point (8 atoms, 144 k-points): 30 s on 4 vCPUs (Intel Xeon).", "Together these used 3.8 vCPU-minutes."]}}